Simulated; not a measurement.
{"formula": "C18H16N14O2Zn", "space_group": "P-1", "property": "band gap under pressure", "method": {"name": "r²SCAN+rVV10, from cells of slightly less and more volume with the shape and atoms relaxed, at 0 K", "program": "dft", "known_error": "In our tests of r²SCAN on nine mostly stiff crystals without moments, the gap's dE/d ln V was on average 1.0 eV from the measured one and its dE/dP 7 meV per GPa, though a soft crystal's error per GPa can be many times that."}, "notes": ["Its molecules, chains or layers are only weakly bound to one another, so the modulus, and any slope per GPa, is rough.", "The remaining notes are on the crystal's structure and ground state.", "The gap in r²SCAN+rVV10 is typically 20 to 30% too narrow, by our tests."], "caution": "Some of these results are doubtful; see the notes after them.", "values": {"gap_slope_with_pressure_meV_per_GPa": null, "gap_slope_with_log_volume_eV": null, "least_direct_gap_slope_with_log_volume_eV": 1.92, "hydrostatic_bulk_modulus_GPa": 22.1}, "structure": {"cell": {"a": 7.271, "b": 7.581, "c": 9.31, "alpha": 99.72, "beta": 96.35, "gamma": 110.29}, "sites": [["Zn", "1a", 0, 0, 0], ["C", "2i", 0.0747, 0.0737, 0.3362], ["C", "2i", 0.1166, 0.3416, 0.2793], ["C", "2i", 0.2577, 0.7154, 0.5052], ["C", "2i", 0.2728, 0.5456, 0.5329], ["C", "2i", 0.3587, 0.8871, 0.6087], ["C", "2i", 0.3827, 0.5451, 0.6649], ["C", "2i", 0.4041, 0.9262, 0.158], ["C", "2i", 0.4768, 0.8906, 0.7395], ["C", "2i", 0.484, 0.7177, 0.767], ["O", "2i", 0.1919, 0.2392, 0.9229], ["N", "2i", 0.0501, 0.1545, 0.2196], ["N", "2i", 0.1529, 0.199, 0.4633], ["N", "2i", 0.1701, 0.7025, 0.9981], ["N", "2i", 0.1792, 0.3705, 0.4255], ["N", "2i", 0.2347, 0.8898, 0.0629], ["N", "2i", 0.294, 0.6295, 0.0501], ["N", "2i", 0.4437, 0.7656, 0.1512], ["H", "2i", 0.0289, 0.9203, 0.3255], ["H", "2i", 0.1234, 0.4528, 0.2194], ["H", "2i", 0.1677, 0.7136, 0.4037], ["H", "2i", 0.2249, 0.3763, 0.9699], ["H", "2i", 0.3115, 0.2332, 0.8857], ["H", "2i", 0.3486, 1.0198, 0.5872], ["H", "2i", 0.3917, 0.4118, 0.6857], ["H", "2i", 0.4284, 0.2814, 0.131]], "relaxed_in": "r²SCAN+rVV10", "starting_structure": "a measured one from the Crystallography Open Database"}, "ground_state": {"method": "r²SCAN+rVV10", "program": "dft", "energy_above_hull_meV_per_atom": 235, "band_gap_eV": 3.27, "magnetic_order": "none"}, "notes_on_the_results": {"notes": ["With 2% less and more volume (steps of 0.02 in ln V), and the shape and atoms relaxed, the pressure changes by +0.47 and −0.41 GPa, which is a bulk modulus of 22.1 GPa. Each 1% of volume changes a by 0.43%, b by 0.18% and c by 0.56%, and the angles too.", "The r²SCAN+rVV10 gap changes by −30 meV when squeezed and by +16 meV when stretched. Those make no single slope. The squeezed side alone gives a dE/d ln V of 1.49 eV and the stretched side 0.80, and neither counts as a result.", "The least direct gap changes by −40 meV when squeezed and by +37 meV when stretched, so its dE/d ln V is 1.92 eV and its dE/dP is −87.1 meV per GPa."]}, "run_times": {"this_property": ["r²SCAN+rVV10 relaxation in a fixed cell, 9 runs (51 atoms, 100 k-points): from 29 s (1 step) to 1.9 min (11 steps) on 16 vCPUs (AMD EPYC), summing to 12 min.", "r²SCAN+rVV10 single point with band energies, 3 runs (51 atoms, bands at 53 k-points): from 14 s (24 k-points) to 17 s (3×3×3 k-mesh) on 16 vCPUs (AMD EPYC), summing to 47 s.", "Together these used 3.5 vCPU-hours."]}}